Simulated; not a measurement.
{"formula": "Ag3NiF6", "space_group": "P2_1/c", "property": "refractive index and optical absorption", "method": {"name": "r²SCAN+U by independent particles, moved to HSE06's gap, without excitons, local fields, phonons or spin–orbit coupling", "program": "dft", "known_error": "We have no test on magnets, and in our tests on 54 other crystals with direct gaps over 1.2 eV, it missed the refractive index measured below the gap by 3% on average."}, "notes": ["HSE06 can hold up moments and open a false gap in a compound that is really a metal, as many with one d electron or a mixed valence are.", "The onsets share the error of HSE06's gap. In our tests on 44 magnetic insulators of 3d metals, HSE06 missed the measured gap, mostly an edge of absorption, by 0.7 eV on average, and was usually too wide.", "Coordinates of k are in the reciprocal axes of the conventional cell.", "The remaining notes are on the crystal's structure and ground state.", "r²SCAN+U can choose the wrong magnetic order, or give one to a crystal that really has none."], "caution": "Some of these results are doubtful; see the notes after them.", "structure": {"cell": {"a": 5.459, "b": 5.648, "c": 10.023, "beta": 120.05}, "sites": [["Ag", "2a", 0, 0, 0], ["Ag", "4e", 0.2683, 0.0537, 0.7561], ["Ni", "2d", 0.5, 0, 0.5], ["F", "4e", 0.1876, 0.0335, 0.287], ["F", "4e", 0.2623, 0.6966, 0.0581], ["F", "4e", 0.3697, 0.2089, 0.0604]], "relaxed_in": "r²SCAN+U (U = 2.4 eV on Ni)", "starting_structure": "a calculated one from the Alexandria database"}, "values": {"refractive_index_at_long_wavelengths": 2.11, "electronic_permittivity": 4.46, "refractive_index_at_589_nm": 2.0, "refractive_index_at_589_nm_by_polarisation": {"at 49° from a": 1.84, "at 19° from c": 1.62, "along b": 2.47}, "birefringence_at_long_wavelengths": 0.452, "birefringence_at_589_nm": 0.852, "abbe_number": null, "onset_of_direct_absorption_at_1_per_μm_eV": 1.69, "onset_above_band_gap_eV": 0.13, "onset_of_direct_absorption_at_10_per_μm_eV": 1.73, "direct_absorption_at_589_nm_per_μm": 25, "efficiency_of_an_ideal_solar_cell_0.5_μm_thick_by_direct_absorption_percent": 26.3}, "ground_state": {"method": "r²SCAN+U", "program": "dft", "energy_above_hull_meV_per_atom": 12, "magnetic_order": "ferrimagnetic"}, "notes_on_the_results": {"notes": ["Every transition is moved up by 1.32 eV, which makes the least direct gap 1.69 eV, as in HSE06. The band gap in HSE06 is 1.56 eV, and without a phonon or the flip of a spin nothing is absorbed between the two.", "The transition across r²SCAN+U's least direct gap, at the zone-boundary point k = (0, 0.5, 0.5), is weak: its Kane energy 2|p|²/m is 0.02 eV, as a mean over polarisations. Several states lie at each end, and the Kane energy is summed over those at one end. The first transition at that point whose mean Kane energy is 1 eV or more lies 1.59 eV higher. But absorption is strong just above that gap, so the transition across the least direct gap doesn't describe the edge.", "Up to 9 eV, the mean ε₂, smoothed, has peaks of 6.4 at 1.9 eV, 2.4 at 3.4 eV and 1.5 at 6.8 eV.", "Light of 589 nm lies above the direct gap, so the index there is the real part of a complex one, which we haven't tested and which can change fast with the wavelength. The mean index doesn't rise from 656 nm to 486, where it is 2.38 and 1.46, so it has no Abbe number.", "Sunlight (AM1.5G) offers 26.8 mA/cm² above the band gap of 1.56 eV, of which a film 500 nm thick on a mirror, with no reflection at its front, absorbs 22.6 by direct transitions. With only the radiative loss of a perfect absorber with that gap, a film's efficiency would be 26.3%. That is as uncertain as the absorption near the edge.", "The shift exceeds the gap that it corrects, so the strength of the absorption near the edge is uncertain. Where that absorption is strong, the index is uncertain too, even at long wavelengths. In a magnet one shift for all transitions is crude, and those within an ion's own shell, which colour many such crystals, are missing.", "The remaining notes are on the crystal's structure and ground state.", "The crystal has moments on Ag, which has no U, and in our tests on such compounds so narrow a gap in r²SCAN+U was typically a seventh of HSE06's."]}, "run_times": {"this_property": ["HSE06 single point with band energies (20 atoms, 24 k-points, bands at 8 k-points, spin-polarised): 64 s on 16 vCPUs (AMD EPYC).", "r²SCAN+U single point with independent-particle optics, 2 runs (20 atoms, 150 k-points, spin-polarised): 74 s (1 k-point for the optics, 34 empty bands) and 16 min (69 empty bands) on 16 vCPUs (AMD EPYC).", "Together these used 4.9 vCPU-hours."]}}